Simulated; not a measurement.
{"formula": "TiTa6Nb5", "space_group": "Immm", "property": "plasma frequency and Fermi velocity", "method": {"name": "r²SCAN", "program": "The DFT code and BoltzTraP2 26.3.1", "known_error": "In our tests on 28 metals, its plasma frequencies missed the measured ones by 13% in the median and were mostly too high, most of all in the magnets Fe and FeSn, at 1.7 and 2.6 times the measured."}, "notes": ["BoltzTraP2 interpolated the bands from 8954 irreducible k-points. The sums over the Fermi surface are at 300 K, without spin–orbit coupling. The plasma frequency is Drude's, unscreened. All electrons are taken to have one mean free path λ, which isn't calculated. Correlations that make electrons heavier are left out."], "caution": "Some of these results are doubtful; see the notes after them.", "structure": {"cell": {"a": 4.668, "b": 9.336, "c": 9.885}, "sites": [["Ti", "2a", 0, 0, 0], ["Ta", "4h", 0, 0.2568, 0.5], ["Ta", "8l", 0, 0.2512, 0.1662], ["Nb", "2d", 0.5, 0, 0.5], ["Nb", "4i", 0, 0, 0.3311], ["Nb", "4j", 0.5, 0, 0.1687]], "relaxed_in": "r²SCAN", "starting_structure": "a calculated one from the Alexandria database"}, "values": {"plasma_frequency_eV": 5.3, "rms_fermi_velocity_1e5_m_per_s": 3.76, "resistivity_times_mean_free_path_1e-16_ohm_m2": 7.41, "lowest_plasma_frequency_eV": 5.01, "highest_plasma_frequency_eV": 5.61, "resistivity_times_mean_free_path_along_best_axis_1e-16_ohm_m2": 6.81, "resistivity_times_mean_free_path_along_worst_axis_1e-16_ohm_m2": 8.13}, "ground_state": {"method": "r²SCAN", "program": "dft", "energy_above_hull_meV_per_atom": 21, "magnetic_order": "none"}, "notes_on_the_results": {"notes": ["The plasma frequency is 5.61 eV along c, 5.26 along a and 5.01 along b, with a root mean square of 5.30. On their own k-mesh, these sums have 1.36 states per eV and atom at the Fermi level.", "The resistivity times λ is 6.81 × 10⁻¹⁶ Ω m² along c, 7.41 along a and 8.13 along b, with a harmonic mean of 7.41.", "These figures aren't quite converged: between the two densest k-meshes that were used, the lowest, the middle and the highest plasma frequency differ by 0.16, 0.21 and 0.17 eV, and their root mean square by 3%."]}, "run_times": {"this_property": ["r²SCAN single point with band energies, 21 runs (12 atoms, 288 k-points): from 9 s (bands at 72 k-points) to 52 s (bands at 1,119 k-points) on 16 vCPUs, summing to 13 min.", "BoltzTraP2, band interpolation and Boltzmann transport, 5 runs (12 atoms, 13 bands): from 5 s (72 irreducible k-points) to 66 s (2,966 irreducible k-points) on 4 vCPUs (AMD EPYC), summing to 1.7 min.", "BoltzTraP2, band interpolation and Boltzmann transport (12 atoms, 13 bands, 8,954 irreducible k-points): 6.7 min on 32 vCPUs (AMD EPYC).", "Together these used 7.1 vCPU-hours."]}}